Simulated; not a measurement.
{"formula": "SrCa3O4", "space_group": "Pm-3m", "property": "point defect", "of": {"defect": "F on O's site", "site": ["O", "3d", 0.5, 0, 0]}, "method": {"name": "r²SCAN supercell at one k-point, searched from several starting structures in PBEsol, corrected for its size, and set against HSE06's band edges", "program": "VASP 6.6.1, with our DFT code for the band edges and the permittivity, and pydefect 0.10.1 for the correction"}, "notes": ["The remaining notes are on the crystal's structure and ground state.", "The gap in r²SCAN is typically 20 to 30% too narrow, by our tests."], "caution": "Some of these results are doubtful; see the notes after them.", "values": {"host_band_gap_eV": 5.03, "stable_charges": [1, 0], "transition_levels": [{"charges": "+1/0", "above_valence_band_eV": 5.0, "below_conduction_band_eV": 0.03, "kind": "shallow donor"}], "formation_energy_with_fermi_level_at_valence_band_top_eV": {"+1": -3.36, "0": 1.64}, "formation_energy_with_fermi_level_in_mid_gap_eV": -0.85, "growth_for_these_energies": {"favours_the_defect": "most", "chemical_potentials_from_elements_at_0_K_eV": {"F": -6.36, "O": -5.95}, "in_equilibrium_with": ["the phases into which the crystal would decompose, in its place", "elemental Sr", "solid SrO from the Materials Project", "solid SrF₂ from the Materials Project"]}}, "structure": {"cell": {"a": 4.901}, "sites": [["Sr", "1a", 0, 0, 0], ["Ca", "3c", 0, 0.5, 0.5], ["O", "1b", 0.5, 0.5, 0.5], ["O", "3d", 0.5, 0, 0]], "relaxed_in": "r²SCAN", "starting_structure": "a calculated one from the Materials Project"}, "ground_state": {"method": "r²SCAN", "program": "our DFT code", "energy_above_hull_meV_per_atom": 45, "magnetic_order": "none"}, "notes_on_the_results": {"notes": ["Charges from +1 to −1 were calculated, in a supercell of 64 atoms whose images lie 9.8 Å apart. There, at one mean-value k-point, away from Γ, VASP relaxed ten defect structures with PBEsol, and then, with r²SCAN, the best at each charge that the defect held. A relaxation stops, often at its first step in the second functional, once it is predicted to gain under 4 meV more in the first or 8 meV in the second, and that gain is counted. One that runs out of steps may have up to 50 meV left. The size correction (after Kumagai and Oba) uses a static permittivity of 18.2. Of two sites it is on the one that is lowest at a charge of +1, by 0.17 eV in PBEsol. Its other charges were started only there, and on another site its levels may differ.", "Aligned by the mean electrostatic potential, HSE06's valence-band top lies 0.77 eV below r²SCAN's, and its conduction-band bottom 0.37 eV above r²SCAN's, whose gap is 3.88 eV with the supercell's settings. Unless it is said below, a deep level stays put while those edges move, so its depth changes by that edge's shift.", "The level (+1/0) is shallow: no deeper state of its electron was found by a search that began in PBEsol, and a hydrogen-like model with a calculated band mass of 0.69 free-electron masses binds it by roughly 0.028 eV.", "At a charge of +1, it has 2 Sr at 2.50 Å and 4 Ca at 2.55 to 2.59 Å, where O had 2 Sr at 2.45 Å and 4 Ca at 2.45 Å.", "These energies put the crystal 45 meV per atom above its competing phases of other formulas, so it is taken as level with them, which narrows the chemical potentials' range or fixes them.", "At a charge of −1 the extra electrons spread widely from each of the search's usual starting structures that settled in PBEsol, whose conduction band lies too low. So three distorted starting structures were relaxed again at a k-point where that band lies 1.18 eV higher. None gave a settled structure with those electrons localised in the gap. A DX centre isn't ruled out.", "F₂ and O₂ are taken as no richer than at 1000 K and 1 bar, and all else is at 0 K. With the Fermi level less than 3.36 eV above the valence-band top its energy is below zero, so it would form until it had pushed the Fermi level back.", "Only the nearest neighbours are listed, so longer bonds may be left out. HSE06 often makes so wide a gap too narrow, by a few tenths of an eV or, in the widest, by over 2 eV, so levels may lie further from one edge or both than is given, and one just inside the true gap may be missed. The edges' error also passes into the formation energies of charged states, and of those with a shallow or localised carrier."], "on_the_method": {"known_error": "Twenty donors' levels were 0.15 eV from measured ones on average, but the seven deeper than 0.1 eV were 0.4 off and the worst 1.4; formation energies were 0.5 eV off for Schottky and Frenkel pairs, nearly all in halides, and a like calculation of neutral oxygen vacancies was 0.8 eV off."}}, "run_times": {"this_property": ["Our DFT code, r²SCAN single point (8 atoms, 5×5×5 k-mesh): 4 s on 4 vCPUs (Intel Xeon 6975P-C).", "Our DFT code, HSE06 single point (8 atoms, 54 k-points): 6 s on 16 vCPUs (Intel Xeon).", "Our DFT code, r²SCAN single point with band energies (8 atoms, 256 k-points, bands at 4 k-points): 6 s on 4 vCPUs (Intel Xeon 6975P-C).", "Our DFT code, r²SCAN DFPT Γ-point phonons, permittivity and Born charges with their ground state (8 atoms, 5×5×5 k-mesh, further k-points of its own for the field's response): 37 s on 4 vCPUs (Intel Xeon Platinum 8375C).", "pydefect, finite-size charge corrections, 9 runs: 3 s each on 4 vCPUs (AMD EPYC), summing to 27 s.", "Its runs, timed or not, include those on the perfect crystal, and any on an element, but not those behind its hull of competing phases."]}}